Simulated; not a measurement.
{"formula": "YH3", "space_group": "P6_3cm", "property": "surface energy and band edges", "of": {"face": "(2 1 -3 0)", "termination": "H (out of Y2H5), with half a plane of H at 0.54 Å, half a plane of Y2H2 at 0.70 Å, half a plane of H at 0.90 Å, Y2H4 (out of Y2H5) at 1.36 Å and H at 1.52 Å beneath it as cut"}, "method": {"name": "r²SCAN on a slab", "program": "dft"}, "notes": ["The cut isn't flat, but goes round some atoms.", "The cut breaks 27.1 Y–H (2.13 to 2.57 Å) bonds per nm², besides 18.1 Y–Y (3.61 to 3.68 Å) contacts, for the two new faces together.", "The slab is bare and stoichiometric. A learned potential (PET-OMat) chose its cut and starting positions, from which r²SCAN relaxed it."], "caution": "Some of these results are doubtful; see the notes after them.", "structure": {"cell": {"a": 6.331, "c": 6.607}, "sites": [["Y", "6c", 0.3292, 0, 0], ["H", "2a", 0, 0, 0.0651], ["H", "4b", "1/3", "2/3", 0.4545], ["H", "6c", 0.3001, 0, 0.3403], ["H", "6c", 0.3571, 0, 0.6586]], "relaxed_in": "r²SCAN", "starting_structure": "a calculated one from the Materials Project", "slab": {"atoms": 120, "thickness_A": 10.4, "surface_cell": {"a": 6.61, "b": 16.75, "gamma": 90.0}}}, "values": {"surface_energy_J_per_m2": null, "ionisation_energy_eV": null, "electron_affinity_eV": null}, "ground_state": {"method": "r²SCAN", "program": "dft", "energy_above_hull_meV_per_atom": 0, "magnetic_order": "none"}, "notes_on_the_results": {"notes": ["More than 3.5 Å below the face, neighbouring atoms move 0.5 Å against each other as the slab relaxes, so it may no longer be a piece of this crystal. So its figures are unreliable, and none is given as a value.", "The remaining notes are on the crystal's structure and ground state.", "In r²SCAN, a gap as narrow as this crystal's is often half the real one, or less."], "on_the_method": {"known_error": "None applies, since it gives no value."}}, "run_times": {"this_property": ["The learned potential PET-OMat, first guess at the structure, which DFT may not use (24 atoms): 10 s on 4 vCPUs (AMD EPYC).", "The learned potential PET-OMat, screening and relaxations of candidate slabs, 5 runs: from 1.9 min (at most 128 atoms, 1 face) to 5.8 min (at most 128 atoms, 9 faces) on 16 vCPUs, summing to 17 min.", "r²SCAN single point, 8 runs: from 8 s (48 atoms, 25 k-points, cell with vacuum) to 1.9 min (120 atoms, 10 k-points, cell with vacuum) on 16 vCPUs, summing to 4.3 min.", "r²SCAN single point, 4 runs: from 21 s (24 atoms, 150 k-points) to 45 s (24 atoms, 175 k-points) on 4 vCPUs (Intel Xeon), summing to 2.2 min.", "r²SCAN relaxation in a fixed cell, 5 runs (cell with vacuum): from 21 s (48 atoms, 16 k-points, 4 steps) to 69 s (72 atoms, 16 k-points, 5 steps) on 16 vCPUs, summing to 3.9 min.", "r²SCAN single point with band energies, 2 runs (cell with vacuum): 60 s (72 atoms, 25 k-points, bands at 16 k-points) and 1.9 min (144 atoms, 15 k-points, bands at 14 k-points) on 16 vCPUs.", "r²SCAN single point with band energies, 2 runs (24 atoms, bands at 1 k-point): 17 s (100 k-points) and 18 s (5×5×5 k-mesh) on 4 vCPUs (Intel Xeon).", "HSE06 single point (24 atoms, 100 k-points): 27 s on 16 vCPUs (AMD EPYC).", "HSE06 single point with band energies (24 atoms, 100 k-points, bands at 3 k-points): 53 s on 16 vCPUs (AMD EPYC).", "HSE06 single point, 2 runs (cell with vacuum): 24 s (48 atoms, 9 k-points) and 68 s (96 atoms, 6 k-points) on 16 vCPUs (AMD EPYC).", "Together these used 8.4 vCPU-hours.", "These runs were for 4 cuts of its faces together."]}}